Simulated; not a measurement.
{"formula": "CoS2", "space_group": "Pa-3", "property": "relaxed structure and ground state", "method": {"name": "vdW-DF3-opt2", "program": "VASP 6.6.1", "in_general": "The crystal is relaxed with density functional theory in VASP, a plane-wave PAW code, using vdW-DF3-opt2, a nonlocal van der Waals functional, with spin. DFT starts from a learned potential's guess (PET-MAD or PET-OMat) where that lies near the starting structure, and from the starting structure too where the guess goes far. A few collinear magnetic orders are tried wherever a moment survives, and the relaxation keeps the starting symmetry unless such an order lowers it. All this is at 0 K, for perfectly ordered crystals, without zero-point energy, spin–orbit coupling or a Hubbard U. VASP gives the energies, forces and stresses, and our own optimiser moves the atoms and the cell, with the stress corrected for the finite cutoff.", "caveats": ["This functional's exchange is a GGA's, which makes a magnetic insulator's gap far too narrow, or closes it. In our test rev-vdW-DF2 gave NiCl₂ 1.0 eV, where HSE06 gave 4.2.", "The ground state's runs didn't search the filling of the open d or f shell, so a state of lower energy, perhaps with a gap, may have been missed."]}, "notes": ["This functional's exchange is a GGA's, which makes a magnetic insulator's gap far too narrow, or closes it. In our test rev-vdW-DF2 gave NiCl₂ 1.0 eV, where HSE06 gave 4.2."], "values": {"volume_Å3_per_atom": 13.61, "density_g_per_cm3": 5.0, "formation_energy_eV_per_atom": -0.498, "band_gap_eV": 0.0, "magnetic_order": "ferromagnetic", "net_spin_moment_μB_per_formula_unit": 0.96, "largest_atomic_spin_moment_μB": 0.84}, "structure": {"cell": {"a": 5.466}, "sites": [["Co", "4a", 0, 0, 0], ["S", "8c", 0.3846, 0.3846, 0.3846]], "relaxed_in": "vdW-DF3-opt2", "starting_structure": "a measured one from the Crystallography Open Database", "before_relaxation": {"space_group": "Pa-3", "cell": {"a": 5.538}, "sites": [["Co", "4a", 0, 0, 0], ["S", "8c", 0.3899, 0.3899, 0.3899]]}}, "measured": ["Measured at an unlisted temperature: a = 5.538 Å (Nowack et al., Acta Crystallographica B, 1991; COD 9007682). The relaxed volume is 3.9% smaller. In the measured cell, the relaxed fractional coordinates put every atom within 0.06 Å of its measured place."], "notes_on_the_results": {"notes": ["Relaxed CoS₂: space group Pa-3, 12 atoms in the primitive cell, 13.61 Å³ per atom, 5.00 g/cm³", "Neighbours: Co has 6 S at 2.28 Å [CoS₆ octahedron, angles 86 to 94°]. S has 1 S at 2.18 Å and 3 Co at 2.28 Å. The shortest Co–Co distance is 3.87 Å.", "Formation energy: −0.498 eV per atom, from ferromagnetic hcp Co (space group P6_3/mmc) and orthorhombic S₈ (space group Fddd).", "Magnetism: ferromagnetic, with a net moment of 0.96 μB per formula unit (μ₀M = 0.274 T). The moments within atomic spheres, whose radii are about 0.4 of each atom's shortest bond and so grow with it, are Co 0.84, S 0.04 μB.", "This is the lowest state found from 13 collinear starts. On the structure relaxed from parallel spins, rougher runs with fewer k-points give the states these energies in meV per Co, by the share of Co–Co pairs that are opposed: parallel, 0; 1/3 at 3.87 Å and 1/3 at 5.47 Å (0.6 μB on Co), +19.8; 1/4 at 3.87 Å and half at 5.47 Å (0.7 μB on Co), +23; half at 3.87 Å and 2/3 at 5.47 Å (0.5 μB on Co), +36. With each relaxed and with the full k-points, the best other state, which has no moments, lies 21 meV per Co higher. An order that turns over less often, as with two layers up and two down, or unevenly, as with one spin in four, lies closer to parallel spins, at +19.7 meV per Co with the full k-points, but isn't counted as the best other state. The list leaves out further states, from +38 up.", "Band gap (vdW-DF3-opt2): none, so it is a metal. The density of states at the Fermi level, averaged over about 0.1 eV, is 0.41 per eV per atom. Its spin polarisation is 55%, in favour of the majority spin."]}, "run_times": {"this_calculation": ["VASP, vdW-DF3-opt2 single point, 9 runs (12 atoms): from 32 s (32 k-points, spin-polarised, light settings) to 12 min (128 k-points, spin-polarised, light settings) on 16 vCPUs, summing to 27 min.", "VASP, vdW-DF3-opt2 single point, 9 runs (spin-polarised): from 4.0 min (24 atoms, 64 k-points, light settings) to 11 min (24 atoms, 216 k-points) on 32 vCPUs, summing to 55 min.", "The learned potential PET-OMat, finite-difference Hessian to precondition DFT's relaxation, 9 runs: from 7 s to 11 s (both of those: 12 atoms) on 4 vCPUs (AMD EPYC), summing to 80 s.", "VASP, vdW-DF3-opt2 relaxation, 9 runs (12 atoms): from 3.5 min (128 k-points, 7 steps) to 32 min (128 k-points, spin-polarised, 4 steps) on 16 vCPUs, summing to 1.8 h.", "VASP, vdW-DF3-opt2 relaxation (24 atoms, 64 k-points, spin-polarised, 6 steps): 26 min on 32 vCPUs (AMD EPYC).", "VASP, vdW-DF3-opt2 single point with band energies (12 atoms, 432 k-points, bands at 58 k-points, spin-polarised): 4.4 min on 16 vCPUs (AMD EPYC).", "Together these used 80 vCPU-hours."]}}